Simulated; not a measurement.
{"formula": "YCu2Zn5", "space_group": "Immm", "property": "Bader charges", "method": {"name": "r²SCAN, with Bader's analysis of the density", "program": "our DFT code", "known_error": "In our tests on over 100 crystals, our DFT code's and VASP's mean charges of an element differed by 0.01 e in the median, and by about 0.3 e at most, in perchlorates, where our DFT code's match a calculation with all the electrons."}, "notes": ["A Bader charge is not an oxidation state: in a salt it's usually smaller, and in an alloy it also counts how the atoms share the space.", "Our own script averages the atoms' charges, and gives any maximum of the density on a bond between two like atoms of a non-metal or metalloid to those atoms.", "Electrons between the atoms, as in an electride, count as an atom's unless the density has a maximum there."], "values": {"mean_charges_e": {"Y": 1.71, "Cu": -0.63, "Zn": -0.09}, "mean_basin_volumes_Å3": {"Y": 16.4, "Cu": 15.9, "Zn": 15.7}}, "structure": {"cell": {"a": 3.759, "b": 7.131, "c": 9.452}, "sites": [["Y", "2a", 0, 0, 0], ["Cu", "4j", 0.5, 0, 0.2446], ["Zn", "2d", 0.5, 0, 0.5], ["Zn", "8l", 0, 0.1885, 0.3543]], "relaxed_in": "r²SCAN", "starting_structure": "a calculated one from the Alexandria database"}, "ground_state": {"method": "r²SCAN", "program": "our DFT code", "energy_above_hull_meV_per_atom": 80, "magnetic_order": "none"}, "run_times": {"this_property": ["Our DFT code, r²SCAN single point with Bader charges (8 atoms, 864 k-points): 57 s on 4 vCPUs (AMD EPYC)."]}}